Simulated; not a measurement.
{"title": "The resistivity that dilute Se adds to Al", "method": "Plane-wave PAW DFT in our DFT code, at 570 eV with a Fermi–Dirac smearing of 0.1 eV. In a small cell of 64 sites, r²SCAN relaxed each defect from one or more shaken starts with no symmetry, and the lowest end was searched for lower electronic and magnetic states in each functional but LAK, which is run without spin, and only where r²SCAN finds no moment. A moment that gains under 0.01 eV is dropped. That form, and up to two within 0.2 eV of it, were then relaxed with their symmetry held in a large cell of 216 sites at the crystal's own lattice, which chose between them. The resistivity is that of a lone defect in the infinite metal, to all orders in the large cell's self-consistent potential (on 4×4×4 k-points), and is averaged over its equivalent sites and orientations. One at.% is one defect for each 100 of the crystal's atoms. PBEsol, RPBE and LAK take the same structure, scaled to their own volume of the crystal. It's the cold, dilute limit, with no phonons, clusters or Kondo effect, and with no spin–orbit coupling unless that is named.", "our tests": "In our r²SCAN tests on about ten symmetric defects in six good metals, a denser mesh or a smearing of 0.04 eV changed the resistivity by at most 2%, and a cell of half the size by at most 4% (or 5% for one very weak scatterer). On 28 impurities' places, about twice as many fresh starts of the same kinds found nothing lower by more than about 0.01 eV, but other kinds of start often did. The functionals' spread is no bound on the error. Where H, B, C, N, O, F, P, S, Cl or Ar stands for a host atom, it was also searched from farther off that site. That found a lower form or pair at about one site in five, as their records say. Other guests had that search only in a few roomy hosts. About 600 of the searched sites also had a wider search in VASP, which led to a still lower form or pair at about 4% of them, so some of the rest probably have one too.", "lab check": "This method passed its lab check on elemental metals. The main method differed from the measured residual resistivities of 67 solutes and vacancies, in 12 elemental metals, by 30% on average, where our limit for passing is 35%. The 6 vacancies were off by a factor of 1.6 on average (5 too high), and the 12 solutes in cobalt by a factor of 1.6 on average (11 too low). The worst was a magnetic solute, too low by a factor of 4.9 in r²SCAN, but within a quarter in three other functionals. The main method differed from 6 less certain values, among them Ru's only two, by a factor of 2.3 on average. We found no measurement for Rh, Ir or a compound.", "host": {"formula": "Al", "structure": "fcc", "space group": "Fm-3m (225)", "a, b and c in r²SCAN, Å": [3.995, 3.995, 3.995]}, "defects": [{"defect": "Se on the Al site", "the added resistivity in the dilute limit, in µΩ·cm per at.%, as a mean over directions": {"r²SCAN": 3.74, "PBEsol": 3.05, "RPBE": 3.05, "LAK": 3.89}, "the methods' range, as % of their mean": 24, "that resistivity from the small cell, in r²SCAN": {"relaxed": 3.73, "with the host's atoms left on their sites": 3.72}, "the relaxed defect, in r²SCAN": {"nearest atoms' distances from it, Å (and those of their sites in the perfect crystal)": ["12 Al at 2.88 (2.83)"], "largest move of a host atom, Å": 0.05, "swelling of the crystal at a fixed number of sites, Å³, from the stress": 6.5}, "search": {"starts": 1}}], "series": ["The resistivity of Se in place of an atom in conductors for wiring", "The resistivity of foreign atoms on the Al site of Al"], "structures, in r²SCAN": {"crystal": {"primitive vectors, Å": [[0.0, 1.9977, 1.9977], [1.9977, 0.0, 1.9977], [1.9977, 1.9977, 0.0]], "atoms, Å": ["Al 0 0 0"], "supercell, in primitive vectors": [[6, 0, 0], [0, 6, 0], [0, 0, 6]]}, "Se on the Al site": {"place in the crystal, Å": [0.0, 0.0, 0.0], "nearest atoms, from there": ["Se 0 0 0", "Al 2.033 2.033 0", "Al -2.033 -2.033 0", "Al 2.033 0 2.033", "Al 0 -2.033 2.033", "Al -2.033 0 -2.033", "Al 0 2.033 -2.033", "Al 0 2.033 2.033", "Al -2.033 0 2.033", "Al -2.033 2.033 0", "Al 0 -2.033 -2.033", "Al 2.033 0 -2.033", "Al 2.033 -2.033 0", "Al 0 0 3.977", "Al 0 3.977 0", "Al -3.977 0 0", "Al 3.977 0 0", "Al 0 -3.977 0", "Al 0 0 -3.977"]}}, "run_times": ["r²SCAN relaxation of the perfect crystal in our DFT code (1 atoms): 3 s on 8 vCPUs (AMD EPYC).", "r²SCAN relaxations from several starts, without symmetry, in our DFT code (64 atoms): 162 s on 16 vCPUs (Intel Xeon 6975P-C).", "r²SCAN search for lower electronic states in our DFT code (64 atoms): 59 s on 16 vCPUs (Intel Xeon 6975P-C).", "PBEsol stresses of the perfect crystal, for its volume, in our DFT code (1 atoms): 5 s on 8 vCPUs (AMD EPYC).", "PBEsol search for lower electronic states in our DFT code (64 atoms): 65 s on 16 vCPUs (AMD EPYC 9755).", "RPBE stresses of the perfect crystal, for its volume, in our DFT code (1 atoms): 6 s on 8 vCPUs (AMD EPYC).", "RPBE search for lower electronic states in our DFT code (64 atoms): 61 s on 16 vCPUs (Intel Xeon 6975P-C).", "r²SCAN relaxation in our DFT code (216 atoms): 67 s on 16 vCPUs (Intel Xeon 6975P-C).", "r²SCAN residual resistivity in our DFT code, 3 runs (64 to 216 atoms): 60 to 407 s each on 16 vCPUs (AMD EPYC 9755, Intel Xeon).", "PBEsol residual resistivity in our DFT code (216 atoms): 285 s on 16 vCPUs (Intel Xeon 6975P-C).", "RPBE residual resistivity in our DFT code (216 atoms): 325 s on 16 vCPUs (Intel Xeon).", "LAK stresses of the perfect crystal, for its volume, in our DFT code (1 atoms): 6 s on 8 vCPUs (AMD EPYC).", "LAK residual resistivity in our DFT code (216 atoms): 516 s on 16 vCPUs (Intel Xeon).", "r²SCAN single point on the perfect supercell in our DFT code, 2 runs (64 to 216 atoms): 6 to 13 s each on 16 vCPUs (AMD EPYC).", "PBEsol single point on the perfect supercell in our DFT code (216 atoms): 13 s on 16 vCPUs (AMD EPYC).", "RPBE single point on the perfect supercell in our DFT code (216 atoms): 14 s on 16 vCPUs (AMD EPYC).", "r²SCAN stresses of the perfect crystal, for its volume, in our DFT code (1 atoms): 4 s on 8 vCPUs (AMD EPYC)."]}